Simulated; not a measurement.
{"material": "GaSe-type GaInSe₂ (Se–Ga–In–Se from the bottom) on ZrSe₂, parallel", "series": ["One layer on ZrSe₂, parallel, on a common lattice: the upper layer changes", "GaSe-type GaInSe₂ (Se–Ga–In–Se from the bottom) on one layer, parallel, on a common lattice: the lower layer changes"], "method": "Plane-wave PAW DFT in VASP, with static nuclei and a dipole correction, for a free-standing stack. It's relaxed in r²SCAN+rVV10 at 480 eV and 12×12 k-points, and again in each of rev-vdW-DF2, optB86b-vdW and LDA, on that method's own lattice. The layers are strained to one lattice, at which their tensions cancel, so there is no moiré. HSE06-D3(BJ) gives single points on the r²SCAN+rVV10 structures, at 350 eV and 9×9 k-points. Levels are generalised Kohn–Sham ones, on the mesh and the lines of symmetry, or for HSE06 on its mesh and at the main method's edges and valleys. Spin–orbit coupling is left out unless it's named, and starts with spin were tried in r²SCAN+rVV10. Each layer's type of structure is assumed, and it may never have been made in that form. The whole upper layer is shifted along the cell's long diagonal, and at each shift only its mean place in the plane is held. Each stacking keeps its symmetry, which in the hollows is threefold. Barriers and stresses are read from a Fourier series through those energies and slopes. Real bilayers switch by moving their walls, so the barrier gives no coercive field. The FFT grids are set by hand, so that compared runs share them, and VASP warns wherever one is under its accurate size.", "definitions": "In the eclipsed stacking the facing anions lie over each other, and the hollow ones are a third and two thirds of the cell's long diagonal from it. A stacking's letters are its planes' sites from the bottom, with capitals for the anions and a space between layers. Two layers are parallel if the sites run the same way from the first plane of each to its second. The binding energy is against the layers alone on the same lattice, per area of one interface, and a spacing is between the facing planes of atoms. The potential's step is the electrostatic potential in the vacuum above less that below, and so is positive where the dipole points up. An electron's vacuum level is that much higher below than above. The polarisation is the dipole per area, which is ε₀ times the step. The moved electrons are those that cross the middle of a gap as the layers are put together.", "known_errors": ["Against measurements, r²SCAN+rVV10's mean absolute error, as a share of their mean, is 16% for the steps of BN's and four dichalcogenides' parallel stacks of 2 to 6 layers (chiefly Wang et al., arXiv:2108.07659, and Cao et al., arXiv:2407.20303; 14 values, mostly too low; 18% in changes between like cases, with 13 of 16 the right way; mark met); 2.8% for a BN bilayer's steps up to 1.7 GPa (arXiv:2609.30491; 5 values, mostly too high; 13% in changes between like cases, with 10 of 10 the right way; mark met); 6% for the splittings at K between the layers of WSe₂ (2 values; 36% in changes between like cases, with 1 of 1 the right way; mark met); 7% for bilayers' shear modes (10 values, mostly too low; 29% in changes between like cases, with 4 of 4 the right way; mark met); 6% for their breathing modes (7 values, mostly too low; 48% in changes between like cases, with 5 of 5 the right way; mark met); 51% for a shear wall's width in WS₂ (Weston et al., arXiv:1911.12664, who don't define it; 1 value, too high; mark missed); 0.3% for hexagonal layers' lattice constants, against their bulk crystals' (11 values, mostly too high; 2.2% in changes between like cases, with 53 of 53 the right way; mark met); 1.6% for the distances between layers' middles, against their bulk crystals' (13 values, mostly too high; 3.4% in changes between like cases, with 67 of 67 the right way; mark met). The marks are our own, and were set beforehand.", "Barriers and binding energies weren't checked against measurements. In an early sample of these bilayers, the bridge's energy differs from the RPA's by 6% (40 cases, and 30% at worst) in r²SCAN+rVV10, and by 77% (40 cases, mostly above, and 124% at worst) in HSE06-D3(BJ). Neither the RPA nor HSE06-D3(BJ) has its own spacings, on which that energy depends steeply.", "The LDA has no long-range dispersion. Its binding energies in an early sample of bilayers differ from r²SCAN+rVV10's by 34% (144 cases, mostly below, and 50% at worst).", "In an early sample, Quantum ESPRESSO differs from VASP by 7% (47 cases, mostly below, and at worst −9.9 against +1.9 mV) in the step, and 11% (56 cases, mostly below, and 18% at worst) in the bridge's energy. Each such percentage is the sum of the differences' sizes over the sum of the values'. A later case can differ by more than the sample's worst.", "A Janus layer's own step differs between the codes through Quantum ESPRESSO's potentials, which were made for PBE. In one MoSSe layer its step is 11% under VASP's with PseudoDojo's and 5% over with SG15's, while harder potentials move VASP's by under 2%.", "Band edges and gaps weren't checked against measurements. These methods' gaps, HSE06's included, are usually under a free layer's quasiparticle gap."], "layers_from_the_bottom": [{"layer": "ZrSe₂", "structure": "octahedral (T)", "r²SCAN+rVV10": {"own_lattice_constant_A": 3.791, "strain_percent": 1.07, "size_of_its_own_step_V": 0.0}}, {"layer": "GaSe-type GaInSe₂ (Se–Ga–In–Se from the bottom)", "structure": "of GaSe's type", "r²SCAN+rVV10": {"own_lattice_constant_A": 3.873, "strain_percent": -1.04, "size_of_its_own_step_V": 0.293}}], "symmetry": "The two hollow stackings aren't related by symmetry, so they can differ in energy, and their dipoles needn't be opposite.", "lattice_constant_A": {"r²SCAN+rVV10": 3.832, "rev-vdW-DF2": 3.834, "optB86b-vdW": 3.826, "LDA": 3.766}, "binding_energy_in_the_lower_hollow_meV_per_A2": {"r²SCAN+rVV10": 16.28, "LDA": 12.51}, "stackings": {"first hollow": {"sites": "AbC AbbA", "spacing_A": {"r²SCAN+rVV10": 3.129, "rev-vdW-DF2": 3.018, "optB86b-vdW": 3.022, "LDA": 2.863}, "potential's_step_mV": {"r²SCAN+rVV10": -242.0, "rev-vdW-DF2": -206.3, "optB86b-vdW": -210.6, "LDA": -203.6, "HSE06-D3(BJ)": -275.5}, "upward_force_left_on_the_upper_layer_eV_per_A_per_cell": {"HSE06-D3(BJ)": -0.109}, "electrons_moved_up_1e12_per_cm2": {"r²SCAN+rVV10": [-1.13]}, "shear_mode_of_rigid_layers_per_cm": {"r²SCAN+rVV10": 15.5, "optB86b-vdW": 16.5, "LDA": 18.5}, "breathing_mode_of_rigid_layers_per_cm": {"r²SCAN+rVV10": 27.2, "rev-vdW-DF2": 28.6, "optB86b-vdW": 28.5, "LDA": 31.3}, "gap_eV": {"r²SCAN+rVV10": 0.818, "rev-vdW-DF2": 0.569, "rev-vdW-DF2 with spin–orbit coupling": 0.425, "optB86b-vdW": 0.549, "LDA": 0.425, "HSE06": 1.199}, "valence_and_conduction_edges_against_the_vacuum_above_eV": {"r²SCAN+rVV10": [-6.212, -5.394], "rev-vdW-DF2": [-6.095, -5.525], "rev-vdW-DF2 with spin–orbit coupling": [-5.943, -5.518], "optB86b-vdW": [-6.042, -5.493], "LDA": [-6.042, -5.617], "HSE06": [-6.455, -5.256]}, "their_places": {"r²SCAN+rVV10": ["0.14 of the way from Γ to K, with 21% and 79% on the layers from the bottom", "M, with 99% and 1% on the layers from the bottom"], "rev-vdW-DF2 with spin–orbit coupling": ["Γ, with 3% and 97% on the layers from the bottom", "M, with 98% and 2% on the layers from the bottom"], "HSE06": ["0.14 of the way from Γ to K, with 21% and 79% on the layers from the bottom", "M, with 99% and 1% on the layers from the bottom"]}}, "second hollow": {"sites": "AbC BccB", "energy_over_the_first_hollow_meV_per_cell": {"r²SCAN+rVV10": 16.1, "LDA": 32.49, "HSE06-D3(BJ)": 29.28}, "spacing_A": {"r²SCAN+rVV10": 3.257, "rev-vdW-DF2": 3.176, "optB86b-vdW": 3.175, "LDA": 3.058}, "potential's_step_mV": {"r²SCAN+rVV10": -271.5, "rev-vdW-DF2": -236.3, "optB86b-vdW": -244.8, "LDA": -244.7, "HSE06-D3(BJ)": -295.4}, "upward_force_left_on_the_upper_layer_eV_per_A_per_cell": {"HSE06-D3(BJ)": -0.101}, "electrons_moved_up_1e12_per_cm2": {"r²SCAN+rVV10": [-0.66]}, "shear_mode_of_rigid_layers_per_cm": {"r²SCAN+rVV10": 11.3, "optB86b-vdW": 11.0, "LDA": 10.5}, "breathing_mode_of_rigid_layers_per_cm": {"r²SCAN+rVV10": 26.9, "rev-vdW-DF2": 27.6, "optB86b-vdW": 27.7, "LDA": 28.6}, "gap_eV": {"r²SCAN+rVV10": 0.845, "rev-vdW-DF2": 0.563, "rev-vdW-DF2 with spin–orbit coupling": 0.419, "optB86b-vdW": 0.538, "LDA": 0.425, "HSE06": 1.237}, "valence_and_conduction_edges_against_the_vacuum_above_eV": {"r²SCAN+rVV10": [-6.252, -5.407], "rev-vdW-DF2": [-6.095, -5.532], "rev-vdW-DF2 with spin–orbit coupling": [-5.943, -5.524], "optB86b-vdW": [-6.042, -5.505], "LDA": [-6.048, -5.623], "HSE06": [-6.497, -5.259]}, "their_places": {"r²SCAN+rVV10": ["0.18 of the way from Γ to K, with 19% and 81% on the layers from the bottom", "M, with 99% and 1% on the layers from the bottom"], "rev-vdW-DF2 with spin–orbit coupling": ["Γ, with 1% and 99% on the layers from the bottom", "M, with 99% and 1% on the layers from the bottom"], "HSE06": ["0.18 of the way from Γ to K, with 18% and 82% on the layers from the bottom", "M, with 99% and 1% on the layers from the bottom"]}}, "bridge": {"sites": "midway between the hollows", "energy_over_the_first_hollow_meV_per_cell": {"r²SCAN+rVV10": 23.5, "LDA": 33.88, "HSE06-D3(BJ)": 38.74}, "spacing_A": {"r²SCAN+rVV10": 3.301, "LDA": 3.076}, "potential's_step_mV": {"r²SCAN+rVV10": -235.0, "LDA": -185.7, "HSE06-D3(BJ)": -264.9}, "upward_force_left_on_the_upper_layer_eV_per_A_per_cell": {"HSE06-D3(BJ)": -0.1}}, "eclipsed": {"sites": "AbC CaaC", "energy_over_the_first_hollow_meV_per_cell": {"r²SCAN+rVV10": 81.88, "LDA": 85.21, "HSE06-D3(BJ)": 132.59}, "spacing_A": {"r²SCAN+rVV10": 3.809, "rev-vdW-DF2": 3.699, "optB86b-vdW": 3.693, "LDA": 3.605}, "potential's_step_mV": {"r²SCAN+rVV10": -162.3, "rev-vdW-DF2": -97.8, "optB86b-vdW": -105.5, "LDA": -70.7, "HSE06-D3(BJ)": -196.0}, "upward_force_left_on_the_upper_layer_eV_per_A_per_cell": {"HSE06-D3(BJ)": -0.088}}}, "sliding_between_the_hollows": {"change_in_the_step_from_the_first_to_the_second_mV": {"r²SCAN+rVV10": -29.5, "rev-vdW-DF2": -30.0, "optB86b-vdW": -34.2, "LDA": -41.1, "HSE06-D3(BJ)": -20.0}, "half_the_change_in_polarisation_pC_per_m": {"r²SCAN+rVV10": 0.131, "rev-vdW-DF2": 0.133, "optB86b-vdW": 0.151, "LDA": 0.182, "HSE06-D3(BJ)": 0.088}, "methods_agree_on_that_change's_sign": "yes", "methods_agree_on_the_lower_hollow": "yes", "barrier_from_the_lower_hollow_meV_per_cell": {"r²SCAN+rVV10": 24.2, "LDA": 36.85}, "barrier_from_the_lower_hollow_meV_per_A2": {"r²SCAN+rVV10": 1.903, "LDA": 3.0}, "barrier_from_the_higher_hollow_meV_per_cell": {"r²SCAN+rVV10": 8.1, "LDA": 4.36}, "largest_shear_stress_out_of_the_lower_hollow_MPa": {"r²SCAN+rVV10": 393.0, "LDA": 575.0}}, "r²SCAN+rVV10_along_the_long_diagonal": {"shift_from_the_eclipsed_stacking_A": [0.0, 1.106, 2.213, 2.766, 3.319, 3.872, 4.425, 5.531], "energy_meV_per_cell": [81.88, 52.91, 0.0, 11.91, 23.5, 21.69, 16.1, 54.77], "spacing_A": [3.809, 3.53, 3.129, 3.212, 3.301, 3.294, 3.257, 3.548], "potential's_step_mV": [-162.3, -181.5, -242.0, -231.2, -235.0, -255.7, -271.5, -194.2]}, "second_code": {"method": "rev-vdW-DF2 in Quantum ESPRESSO, with PseudoDojo's norm-conserving potentials at 90 Ry, on VASP's structures", "bridge's_energy_over_the_first_hollow_meV_per_cell": {"Quantum ESPRESSO": 24.24}, "first_hollow's_step_mV": {"VASP": -206.3, "Quantum ESPRESSO": -192.9}}, "r²SCAN+rVV10_structure_in_the_first_hollow": {"cell_A": [[3.3188, -1.9161, 0.0], [3.3188, 1.9161, 0.0], [0.0, 0.0, 26.0]], "fractional_positions": {"Se": "0.0000 0.0000 0.2814; 0.6667 0.6667 0.4007; 0.0000 0.0000 0.5211; 0.0000 0.0000 0.7179", "Zr": "0.3333 0.3333 0.3410", "Ga": "0.3333 0.3333 0.5647", "In": "0.3333 0.3333 0.6652"}}, "run_times": ["rev-vdW-DF2 single point in Quantum ESPRESSO, 3 runs (7 atoms): 567 to 570 s each on 16 vCPUs (AMD EPYC)."]}